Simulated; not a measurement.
{"formula": "Mg3CdTe4", "space_group": "P-43m", "property": "a dopant's or impurity's charge states, levels and formation energy", "of": {"defect": "K on Mg's site"}, "series": ["Guests on Mg's site in Mg3CdTe4 (P-43m)", "K on Mg's site in different crystals"], "results": {"r²SCAN+rVV10": {"method": {"name": "r²SCAN+rVV10 supercell at one k-point, searched from several starting structures in PBEsol, corrected for its size, and set against HSE06's band edges", "program": "VASP 6.6.1 for the supercells and the alignment of the band edges, and our DFT code for the host's permittivities, gap in HSE06 and competing phases, with our own scripts for the search, the relaxations and the size correction", "known_error": "As it's run here, 23 levels of single acceptors were 0.20 eV from measured ones on average, or 48% of their mean depth, and mostly too deep. It gave no value for 1 more, which may be the harder ones. The tests of the method as it's run here weren't blind: the calculation, and our rules for which values count, were refined after results on those cases had been seen, though nothing was fitted to them. With earlier builds and no larger supercell, a blind test missed our pass mark on 15 acceptors, whose depths were 0.20 eV from measured ones on average (75% of the mean depth), and mostly too large. Formation energies were checked only for 8 interstitial 3d metals in Si, and were 0.43 eV (16%) from measured ones on average, and mostly too low.", "formation_energies": "They are VASP's, and aren't shifted to our DFT code's, since no repeat in that code gave one. Only one of the host's elements is set by our DFT code's formation energy of the host. VASP's PAW files here are lighter, and on 247 binary compounds such files' formation energies differed from our DFT code's by 2% on average, but by up to 0.6 eV an ion in oxides."}, "values": {"stable_charges": null, "transition_levels": null, "formation_energy_with_fermi_level_at_valence_band_top_eV": null, "formation_energy_with_fermi_level_in_mid_gap_eV": null}}, "HSE06": {"method": {"name": "HSE06 supercell at one k-point, with the atoms relaxed from where r²SCAN+rVV10 left them after a search in PBEsol, and also from where the other hybrid did, and corrected for its size", "program": "Our DFT code, after the semilocal runs in VASP 6.6.1, with our own scripts for the search, the relaxations and the size correction", "known_error": "As it's run here, 22 levels of single acceptors were 0.12 eV from measured ones on average, or 29% of their mean depth. It gave no value for 2 more, which may be the harder ones. The tests of the method as it's run here weren't blind: the calculation, and our rules for which values count, were refined after results on those cases had been seen, though nothing was fitted to them."}, "values": {"stable_charges": null, "transition_levels": null}}, "DD-RSH-CAM": {"method": {"name": "DD-RSH-CAM supercell at one k-point, with the atoms relaxed from where r²SCAN+rVV10 left them after a search in PBEsol, and also from where the other hybrid did, and corrected for its size", "program": "Our DFT code, after the semilocal runs in VASP 6.6.1, with our own scripts for the search, the relaxations and the size correction", "known_error": "As it's run here, 20 levels of single acceptors were 0.53 eV from measured ones on average, or 122% of their mean depth, and mostly too deep. We count that as a miss. It gave no value for 4 more, which may be the harder ones. The tests of the method as it's run here weren't blind: the calculation, and our rules for which values count, were refined after results on those cases had been seen, though nothing was fitted to them."}, "values": {"stable_charges": null, "transition_levels": null}}}, "agreement": "No functional gave this defect settled charges or levels, so there are none to compare.", "explaining_quantities": {"about": "These are for the first supercell, and the charges that came out stable, except those whose energy is only an estimate. Each functional relaxes from the last one's structure, and stops once it's predicted to gain under 8 meV more (16 in r²SCAN, after its first step), so distances may be a few hundredths of an Å off its own minimum, or still the last one's. One k-point can split bonds that should be equal, by as much as 6% for a soft centre in a narrow gap, and so a splitting of that size doesn't show a real distortion. A guest's move off its site may be false too. Orbitals are Kohn–Sham ones at the supercell's one k-point, which misses the band edges, and count from that functional's own valence-band top with no correction for the cell's charge, so they aren't transition levels. The nearest atoms needn't all be bonded.", "host_band_edges_on_r²SCAN+rVV10's_structure_with_the_mean_potentials_aligned": {"r²SCAN+rVV10": {"valence_band_top_eV": 0.0, "conduction_band_bottom_eV": 2.4}, "HSE06": {"valence_band_top_eV": -0.29, "conduction_band_bottom_eV": 2.46}}, "r²SCAN+rVV10": {"moments_and_shares": "within VASP's atomic spheres", "nearest_atoms_of_the_replaced_atom_Å": {"Te": [2.79, 2.78, 2.79, 2.79]}, "by_charge": {"0": {"is_settled": false, "nearest_atoms_Å": {"Te": [3.18, 3.19, 3.21, 3.22]}, "guest_off_its_site_Å": 0.5, "largest_move_of_a_host_atom_Å": 0.89, "percent_of_the_trapped_carrier_on_the_guest": 6}, "-1": {"is_settled": false, "no_atom_moved_in_this_functional": true, "nearest_atoms_Å": {"Te": [3.18, 3.18, 3.18, 3.18]}, "guest_off_its_site_Å": 0.07, "largest_move_of_a_host_atom_Å": 0.44, "the_cell's_moment_μB": 0, "highest_filled_orbital": {"eV": 0.21, "percent_on_the_guest": 4}, "lowest_empty_orbital": {"eV": 3.16, "percent_on_the_guest": 0}}}}, "HSE06": {"moments_and_shares": "Hirshfeld's and Voronoi's, in our DFT code", "nearest_atoms_of_the_replaced_atom_Å": {"Te": [2.79, 2.78, 2.79, 2.79]}, "by_charge": {"+1": {"is_settled": false, "no_atom_moved_in_this_functional": true, "nearest_atoms_Å": {"Te": [3.27, 3.29, 3.29, 3.33]}, "guest_off_its_site_Å": 0.8, "largest_move_of_a_host_atom_Å": 0.88, "the_cell's_moment_μB": 2, "moment_on_the_guest_μB": 0.09, "highest_filled_orbital": {"eV": -0.1, "percent_on_the_guest": 3}, "lowest_empty_orbital": {"eV": 0.52, "percent_on_the_guest": 6}}, "0": {"is_settled": false, "nearest_atoms_Å": {"Te": [3.22, 3.22, 3.24, 3.26]}, "guest_off_its_site_Å": 0.51, "largest_move_of_a_host_atom_Å": 0.98, "the_cell's_moment_μB": 1, "moment_on_the_guest_μB": 0.04, "highest_filled_orbital": {"eV": 0.03, "percent_on_the_guest": 4}, "lowest_empty_orbital": {"eV": 0.62, "percent_on_the_guest": 6}}, "-1": {"is_settled": false, "no_atom_moved_in_this_functional": true, "nearest_atoms_Å": {"Te": [3.18, 3.18, 3.18, 3.18]}, "guest_off_its_site_Å": 0.07, "largest_move_of_a_host_atom_Å": 0.44, "the_cell's_moment_μB": 0, "highest_filled_orbital": {"eV": 0.16, "percent_on_the_guest": 5}, "lowest_empty_orbital": {"eV": 3.62, "percent_on_the_guest": 0}}}}, "DD-RSH-CAM": {"moments_and_shares": "Hirshfeld's and Voronoi's, in our DFT code", "nearest_atoms_of_the_replaced_atom_Å": {"Te": [2.78, 2.78, 2.78, 2.78]}, "by_charge": {"+3": {"is_settled": false, "nearest_atoms_Å": {"Te": [3.21, 3.22, 3.42, 3.44, 3.88], "Mg": [3.92, 3.93]}, "guest_off_its_site_Å": 1.46, "largest_move_of_a_host_atom_Å": 1.12, "the_cell's_moment_μB": 0, "highest_filled_orbital": {"eV": -0.31, "percent_on_the_guest": 1}, "lowest_empty_orbital": {"eV": 1.24, "percent_on_the_guest": 6}}, "+1": {"is_settled": false, "nearest_atoms_Å": {"Te": [3.27, 3.29, 3.29, 3.33]}, "guest_off_its_site_Å": 0.8, "largest_move_of_a_host_atom_Å": 0.88, "the_cell's_moment_μB": 2, "moment_on_the_guest_μB": 0.09, "highest_filled_orbital": {"eV": -0.11, "percent_on_the_guest": 3}, "lowest_empty_orbital": {"eV": 1.03, "percent_on_the_guest": 6}}, "0": {"is_settled": false, "nearest_atoms_Å": {"Te": [3.22, 3.22, 3.24, 3.27]}, "guest_off_its_site_Å": 0.51, "largest_move_of_a_host_atom_Å": 0.99, "the_cell's_moment_μB": 1, "moment_on_the_guest_μB": 0.05, "highest_filled_orbital": {"eV": 0.03, "percent_on_the_guest": 4}, "lowest_empty_orbital": {"eV": 1.16, "percent_on_the_guest": 6}}, "-1": {"is_settled": false, "nearest_atoms_Å": {"Te": [3.19, 3.2, 3.2, 3.2]}, "guest_off_its_site_Å": 0.07, "largest_move_of_a_host_atom_Å": 0.46, "the_cell's_moment_μB": 0, "highest_filled_orbital": {"eV": 0.17, "percent_on_the_guest": 5}, "lowest_empty_orbital": {"eV": 4.24, "percent_on_the_guest": 0}}}}}, "structure": {"host": {"relaxed_in": "r²SCAN+rVV10", "relaxed_by": "our DFT code", "cell": {"a": 6.458}, "sites": [["Mg", "3c", 0, 0.5, 0.5], ["Cd", "1a", 0, 0, 0], ["Te", "4e", 0.2529, 0.2529, 0.2529]], "starting_structure": "an ordered model of a disordered alloy, made by putting other elements into a structure from the Materials Project or the Crystallography Open Database and relaxing it with the learned potential PET-OMat"}, "defect_in_r²SCAN+rVV10": {"supercell_vectors_Å": [[6.458, -6.458, 6.458], [6.458, -6.458, -6.458], [6.458, 12.917, 0.0]], "the_16_nearest_atoms_from_the_guest_by_charge_Å": {"0, not settled": [["Te", -1.85, 1.74, -1.91], ["Te", 2.09, 1.4, 1.95], ["Te", -1.52, -2.06, 1.94], ["Te", 2.02, -2.01, -1.5], ["Mg", -3.13, 3.02, 0.29], ["Cd", 0.4, 3.04, -3.19], ["Mg", -3.12, -0.44, -3.18], ["Cd", 0.34, 2.88, 3.51], ["Mg", -2.98, -0.41, 3.53], ["Mg", 3.58, 2.94, 0.28], ["Mg", 3.58, -0.4, -3.04], ["Mg", -2.99, -3.64, 0.28], ["Cd", 0.35, -3.62, -3.02], ["Te", -1.3, 4.45, 1.78], ["Mg", 3.54, -0.28, 3.51], ["Cd", 0.18, -3.59, 3.48]], "-1, not settled": [["Te", 1.92, 1.8, 1.78], ["Te", -1.86, 1.76, -1.89], ["Te", -1.88, -1.87, 1.76], ["Te", 1.84, -1.81, -1.87], ["Cd", 0.03, 3.23, 3.23], ["Mg", -3.29, 3.21, -0.1], ["Mg", -3.28, -0.08, 3.24], ["Cd", -0.03, -3.32, 3.23], ["Mg", 3.3, -0.02, 3.26], ["Mg", 3.3, 3.27, -0.03], ["Mg", 3.29, -3.29, -0.1], ["Cd", -0.03, 3.24, -3.36], ["Mg", -3.28, -3.34, -0.04], ["Mg", 3.29, -0.08, -3.36], ["Mg", -3.29, -0.01, -3.37], ["Cd", 0.05, -3.32, -3.36]]}}}, "notes": {"on all the methods": ["Charges from +3 to −1 were calculated, in a supercell of 48 atoms whose images lie 11.2 Å apart. There, at one mean-value k-point, away from Γ, VASP relaxed 23 defect structures with PBEsol, and then, with r²SCAN+rVV10, the best at each charge that the defect held. A relaxation stops, often at its first step in the second functional, once it is predicted to gain under 4 meV more in the first or 8 meV in the second (16 after its first step), and that gain is counted. One that runs out of steps may have up to 50 meV left. The size correction (after Kumagai and Oba) uses a static permittivity of 7.9.", "Only the nearest neighbours are listed, so longer bonds may be left out.", "Every value leaves out spin–orbit coupling, which in r²SCAN+rVV10 narrows the host's gap by 0.26 eV (11%).", "The host was relaxed with its symmetry kept. On a coarser k-mesh that both codes took, VASP's gap with the supercell's PAW files differs from our DFT code's in HSE06 by −0.081 eV (−3.0%), and in DD-RSH-CAM by −0.085 eV (−2.5%). The conduction-band bottom is set by our DFT code's gap, so depths below it from VASP's cells would change by as much against VASP's own.", "DD-RSH-CAM's share of exact exchange comes from the electronic permittivity in r²SCAN, and wasn't made self-consistent. Fitted to the screening in the random-phase approximation on r²SCAN's bands, its inverse range is 1.11 Å⁻¹.", "The search can miss a lower structure. In the quickest 59 settled defects of a random sample, twelve further random starting structures at each charge that they held lowered the least energy at some Fermi level by over 0.1 eV in 8, in r²SCAN's first supercell, and by up to 1.3 eV (26% of that gap). This record's search had no such random structures.", "To scale any error here, 0.1 eV is 3.6% of this crystal's gap in HSE06. The tests and other runs of ours that the methods' notes cite mostly used earlier builds of the programs."], "on r²SCAN+rVV10": ["The band edges are HSE06's, by our DFT code, 2.8 eV apart, with the top placed by VASP. Aligned by the mean electrostatic potential, HSE06's valence-band top lies 0.29 eV below r²SCAN+rVV10's, and its conduction-band bottom 0.06 eV above r²SCAN+rVV10's, whose gap is 2.40 eV with the supercell's settings. Unless it is said below, a deep level stays put while those edges move, so its depth changes by that edge's shift.", "The defect's levels aren't settled, since at a charge of +1 a rearrangement reached the far half of the cell. Started from the same rearrangement, the perfect supercell gains nothing that matters in PBEsol, so the rearrangement is the defect's own, and reaches too far for this cell.", "The study goes on without counting those runs of the defect, so none of the numbers below is settled. As the Fermi level rises through the gap, the defect's charge goes from 0 to −1. (0/−1) lies 0.91 eV above the valence-band top and 1.85 eV below the conduction-band bottom: its hole traps itself on a single Te (one with 1 Cd, 1 K and 2 Mg neighbours). That comes from the closed shell's own orbital, counted from the band edge, which avoids the self-interaction that spreads such a carrier. This level moves with that edge, so HSE06's shift is no part of its depth. A missing state could only deepen the acceptor level.", "At a charge of −1, it has 4 Te at 3.18 Å, where Mg had 4 Te at 2.79 Å. At a charge of 0 the defect has the trapped hole. 65% of its orbital is on one Te, with 6% on another Te and 6% on one K nearby. The first Te's 2 bonds to Mg, of 2.71 Å, lengthen by 0.12 Å, its bond to Cd, of 2.78 Å, lengthens by 0.13 Å, and its bond to K, of 3.18 Å, hardly changes. The Te moves 0.34 Å relative to those neighbours.", "Formation energy, not settled: 1.33 eV with the Fermi level in mid-gap (1.80 eV at the valence-band top and −0.04 eV at the conduction-band bottom), under the conditions of growth that favour the defect most, with chemical potentials, counted from the elements at 0 K, of −2.04 eV for K and −1.96 eV for Mg, in equilibrium with solid MgTe₂ from the Materials Project, solid MgTe from the Materials Project and solid K₂Mg₃Te₄ (structure by analogy). Where the energy is below zero, the defect would form until it had moved the Fermi level. These energies put the crystal 1 meV per atom above its competing phases of other formulas, which is within the functional's error, so it is taken as level with them, which narrows the chemical potentials' range or fixes them.", "At a charge of 0 the defect can capture an electron from the conduction-band bottom, which frees 1.85 eV. Its luminescence isn't settled, since its levels aren't, so these numbers are only for information. The atoms then move, by 7.8 amu^½ Å in mass-weighted distance, and give 0.33 eV to phonons, so the emission peaks at 1.52 eV. Of that relaxation, 0.10 eV is the correction for the cell's size, mostly for the ions' polarisation beyond it. The motion and its forces are only those within the cell. By the forces that set off that motion, the phonons' mean energy is 22 meV, and so the Huang–Rhys factor is 15. That makes the band 0.20 eV wide at half its height in the cold, and 0.32 eV at 300 K. The two states' parabolas cross 1.7 eV up, which is the classical barrier to capture without light. Any error in HSE06's gap passes into these energies.", "At a charge of +1 at least one starting structure didn't settle, or moved atoms too far out for this cell, and is left out.", "These further numbers aren't settled. A state at a charge of +1 isn't counted, since a rearrangement reached the far half of the cell. If it is counted, then by r²SCAN+rVV10's own states, at +3, +2, +1, 0 and −1, without the trapped one, (+1/0) lies 0.40 eV above the valence-band top.", "The chemical potentials rest on energies at 0 K in r²SCAN+rVV10, by our DFT code, of the elements, the host and any competing phases, each relaxed within its symmetry and searched for lower magnetic states in small cells. Those phases were picked from lists of known and predicted crystals by earlier calculations and learned potentials' estimates, so one may have been missed. Unmeasured cells that seem to be only the host with a little of the guest weren't counted.", "The potentials depend on a compound of which our lists have no measured structure. If it isn't really so stable, the defect would usually cost less."], "on HSE06": ["The defect's levels aren't settled, since at a charge of +1 a rearrangement reached the far half of the cell. Started from the same rearrangement, the perfect supercell gains nothing that matters in PBEsol, so the rearrangement is the defect's own, and reaches too far for this cell. The study goes on without counting those runs of the defect, so none of the numbers below is settled.", "Our DFT code then relaxed the perfect cell and eight of the defect's structures in HSE06, on the same lattice but without dispersion forces. The perfect cell's atoms hardly moved. The valence-band top and the gap of 2.75 eV are HSE06's by our DFT code for the crystal's own cell, whose atoms were relaxed likewise, but on a k-mesh and with its symmetry kept. That hardly changed the gap.", "At each structure's end our DFT code searched for a lower electronic state, with the net spin free. The atoms were held in that search, so it can miss a state that is lower only once they have moved. At a charge of +3 the state that counts is that search's, with opposed moments and no net spin, and lies 0.45 eV below the state with no net spin from which the search began, which is part of its gain on relaxing.", "At a charge of +1 the defect was also relaxed from the structure and spin that it has in DD-RSH-CAM, which gave the state that counts, whose gain on relaxing is from there.", "As the Fermi level rises through the gap, the defect's charge goes from +1 to 0, then −1. (+1/0) lies 0.14 eV above the valence-band top and 2.61 eV below the conduction-band bottom. (0/−1) lies 0.53 eV above the valence-band top and 2.23 eV below the conduction-band bottom.", "Counting from the valence-band top, the study from r²SCAN+rVV10's energies, in the same gap, has (0/−1) at 0.91 eV. That study's energy at a charge of 0 isn't plain r²SCAN's, whose self-interaction tends to spread a carrier. The trapped hole's energy is taken from its orbital, as calculated in the same structure without that carrier.", "At a charge of −1, it has 4 Te at 3.18 Å, where Mg had 4 Te at 2.79 Å. At a charge of 0, with one unpaired electron and 60% of the atoms' spin on one Te, it has 4 Te at 3.22 to 3.26 Å, where Mg had 4 Te at 2.79 Å, and lies 0.5 Å off the site, and one Te atom has moved 1.0 Å away from the defect's site. At a charge of +1, with two unpaired electrons and 62% of the atoms' spin on two Te, it has 4 Te at 3.27 to 3.33 Å, where Mg had 4 Te at 2.79 Å, and lies 0.8 Å off the site, and 2 Te atoms have moved 0.9 Å away from the defect's site.", "The defect's own relaxation in HSE06 gained 0.48 eV at +3, 0.03 eV at +2, 0.00 eV at +1, 0.01 eV at 0 and 0.00 eV at −1. With self-interaction taken out, the study in r²SCAN traps a hole 0.91 eV from the valence-band top, at a charge of 0. Methods can differ by half an eV or more on such a carrier, even on one structure.", "At a charge of 0 the defect can capture an electron from the conduction-band bottom, which frees 2.23 eV. Its luminescence isn't settled, since its levels aren't, so these numbers are only for information. The atoms then move, by 8.5 amu^½ Å in mass-weighted distance, and give 0.38 eV to phonons, so the emission peaks at 1.85 eV. Of that relaxation, 0.10 eV is the correction for the cell's size, mostly for the ions' polarisation beyond it. The motion and its forces are only those within the cell. By the forces that set off that motion, the phonons' mean energy is 21 meV, and so the Huang–Rhys factor is 18. That makes the band 0.21 eV wide at half its height in the cold, and 0.34 eV at 300 K. The two states' parabolas cross 2.3 eV up, which is the classical barrier to capture without light. Any error in HSE06's gap passes into these energies.", "At a charge of +1 at least one starting structure didn't settle, or moved atoms too far out for this cell, and is left out.", "These further numbers aren't settled. Another state at a charge of +1 isn't counted, since a rearrangement reached the far half of the cell before the hybrid's own relaxation. If it is counted, then by HSE06's own states, at +3, +2, +1, 0 and −1, (+1/−1) lies 0.54 eV above the valence-band top."], "on DD-RSH-CAM": ["The defect's levels aren't settled, since at a charge of +1 a rearrangement reached the far half of the cell. Started from the same rearrangement, the perfect supercell gains nothing that matters in PBEsol, so the rearrangement is the defect's own, and reaches too far for this cell. The study goes on without counting those runs of the defect, so none of the numbers below is settled.", "Our DFT code then relaxed the perfect cell and eight of the defect's structures in DD-RSH-CAM, on the same lattice but without dispersion forces. The perfect cell's atoms moved by up to 0.01 Å, which gained 0.00 eV, and the defect's structures were given the same moves beforehand. The valence-band top and the gap of 3.36 eV are DD-RSH-CAM's by our DFT code for the crystal's own cell, whose atoms were relaxed likewise, but on a k-mesh and with its symmetry kept. That narrowed the gap by 0.01 eV. DD-RSH-CAM's share of exact exchange falls from 100% at short range to 18% at long range, which is the inverse of the crystal's electronic permittivity, and is half way between at 0.4 Å.", "At each structure's end our DFT code searched for a lower electronic state, with the net spin free. The atoms were held in that search, so it can miss a state that is lower only once they have moved. At a charge of +3 the state that counts is that search's, with opposed moments and no net spin, and lies 0.55 eV below the state with no net spin from which the search began, which is part of its gain on relaxing. At a charge of +1 the state that counts is that search's, with two unpaired electrons, and lies 0.51 eV below the state with no net spin from which the search began, which is part of its gain on relaxing.", "At a charge of +1 the defect was also relaxed from the structure and spin that it has in HSE06, which gave no clearly lower state that it holds tightly.", "As the Fermi level rises through the gap, the defect's charge goes from +3 to +1, then 0, then −1. (+3/+1) lies 0.11 eV above the valence-band top and 3.24 eV below the conduction-band bottom. It takes more than one electron at once (negative U), and there the charge +2 lies 0.18 eV higher. (+1/0) lies 0.41 eV above the valence-band top and 2.95 eV below the conduction-band bottom. (0/−1) lies 0.79 eV above the valence-band top and 2.56 eV below the conduction-band bottom.", "Counting from the valence-band top, the study from r²SCAN+rVV10's energies, in HSE06's gap of 2.8 eV, has (0/−1) at 0.91 eV. That puts (0/−1) 1.85 eV below HSE06's conduction-band bottom. That study's energy at a charge of 0 isn't plain r²SCAN's, whose self-interaction tends to spread a carrier. The trapped hole's energy is taken from its orbital, as calculated in the same structure without that carrier.", "At a charge of −1, it has 4 Te at 3.20 Å, where Mg had 4 Te at 2.78 Å. At a charge of 0, with one unpaired electron and 63% of the atoms' spin on one Te, it has 4 Te at 3.22 to 3.27 Å, where Mg had 4 Te at 2.78 Å, and lies 0.5 Å off the site, and one Te atom has moved 1.0 Å away from the defect's site. At a charge of +1, with two unpaired electrons and 65% of the atoms' spin on two Te, it has 4 Te at 3.27 to 3.33 Å, where Mg had 4 Te at 2.78 Å, and lies 0.8 Å off the site, and 2 Te atoms have moved 0.9 Å away from the defect's site. At a charge of +3, it has 5 Te at 3.21 to 3.88 Å, where Mg had 4 Te at 2.78 Å, and lies 1.5 Å off the site, and 3 Te atoms have moved 0.9 to 1.1 Å off their sites, and two Te have formed a bond of 2.78 Å.", "The defect's own relaxation in DD-RSH-CAM gained 0.58 eV at +3, 0.04 eV at +2, 0.52 eV at +1, 0.01 eV at 0 and 0.00 eV at −1. With self-interaction taken out, the study in r²SCAN traps a hole 0.91 eV from the valence-band top, at a charge of 0. Methods can differ by half an eV or more on such a carrier, even on one structure.", "At a charge of 0 the defect can capture an electron from the conduction-band bottom, which frees 2.56 eV. Its luminescence isn't settled, since its levels aren't, so these numbers are only for information. The atoms then move, by 8.5 amu^½ Å in mass-weighted distance, and give 0.42 eV to phonons, so the emission peaks at 2.14 eV. Of that relaxation, 0.10 eV is the correction for the cell's size, mostly for the ions' polarisation beyond it. The motion and its forces are only those within the cell. By the forces that set off that motion, the phonons' mean energy is 21 meV, and so the Huang–Rhys factor is 20. That makes the band 0.22 eV wide at half its height in the cold, and 0.36 eV at 300 K. The two states' parabolas cross 2.7 eV up, which is the classical barrier to capture without light. Any error in DD-RSH-CAM's gap passes into these energies.", "At a charge of +1 at least one starting structure didn't settle, or moved atoms too far out for this cell, and is left out. That near the valence-band top, and at so high a charge, (+3/+1) may not lie in the gap at all, given the error of the correction for the cell's size.", "These further numbers aren't settled. Another state at a charge of +1 isn't counted, since a rearrangement reached the far half of the cell before the hybrid's own relaxation. If it is counted, then by DD-RSH-CAM's own states, at +3, +2, +1, 0 and −1, (+1/−1) lies 0.80 eV above the valence-band top.", "This K has no valence electron left to give once the defect's charge is −1, so at +3 the further holes are on the host's atoms."]}, "run_times": ["HSE06 single point, with a search for lower states, in our DFT code, 2 runs (48 atoms): 160 to 226 s each on 8 vCPUs (AMD EPYC, Intel Xeon).", "HSE06 relaxation, with a search for lower states, in our DFT code, 10 runs (48 atoms): 78 to 1,970 s each on 8 vCPUs (AMD EPYC, Intel Xeon).", "HSE06 band edges of the host in our DFT code (8 atoms): 6 s on 16 vCPUs (AMD EPYC).", "HSE06 relaxation of the host's own cell in our DFT code (8 atoms): 12 s on 8 vCPUs (Intel Xeon).", "HSE06 band edges of the host in our DFT code (8 atoms): 13 s on 8 vCPUs (Intel Xeon).", "DD-RSH-CAM single point, with a search for lower states, in our DFT code, 2 runs (48 atoms): 193 to 216 s each on 8 vCPUs (AMD EPYC, Intel Xeon).", "DD-RSH-CAM relaxation, with a search for lower states, in our DFT code, 10 runs (48 atoms): 153 to 4,584 s each on 8 vCPUs (AMD EPYC, Intel Xeon).", "DD-RSH-CAM band edges of the host in our DFT code (8 atoms): 9 s on 16 vCPUs (AMD EPYC).", "DD-RSH-CAM relaxation of the host's own cell in our DFT code (8 atoms): 51 s on 8 vCPUs (Intel Xeon).", "DD-RSH-CAM band edges of the host in our DFT code (8 atoms): 52 s on 8 vCPUs (Intel Xeon)."]}